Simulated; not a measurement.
{"series": "Knocking C, kicked with any ligands of its own, off α-cristobalite SiO₂, along the normal", "what_changes": "the face and its ending, and with them the slab", "about": "These values are gathered from the members' own records, and the series may have further members that aren't given here. A pair of members is compared in the methods that have both. The methods disagree on it if two put it in opposite orders, each by more than any stated margin, and it's otherwise too close to tell if one is within that margin. Signs are counted likewise. A percentage is null where the mean size is within the margin. Agreement between methods doesn't show that they're right.", "quantities": [{"quantity": "the least kick that takes it off, in eV", "methods_and_checks": ["Molecular dynamics in r²SCAN in VASP, on few k-points, with each threshold found to within 3%. Where surfaces are compared, each has one site, chosen for its few bonds to the host, and beside a foreign atom if any is. It needn't be the easiest site. A group's atoms all get the same velocity, and the threshold for a recoil of just one of them could be quite different. A sample was searched again in other functionals. Three thresholds in r²SCAN were checked against electron-beam damage. A threshold's largest part is the energy to free an atom, which was checked by 24 elements' cohesive energies, without zero-point or spin–orbit terms. In r²SCAN those are a mean of 0.36 eV (6%) off, and the differences between elements 0.51 eV (25%), of which 94% have the right sign. The three thresholds meet the marks that were set beforehand, and those differences miss theirs, of 20%. Neither check has a surface of this sort, so it's unchecked."], "members": [{"member": "α-cristobalite SiO₂(101) with 2.4 OSiMe₃ and 2.4 OH per nm²: CH₃ from atom 134, with 1 bond to Si", "r²SCAN": 4.87}, {"member": "α-cristobalite SiO₂(101) with 4.9 OCH₃ per nm²: CH₃ from atom 120, with 1 bond to O", "r²SCAN": 6.03}, {"member": "α-cristobalite SiO₂(101) with 4.9 Si–CH₃ per nm²: CH₃ from atom 113, with 1 bond to Si", "r²SCAN": 4.69}]}, {"quantity": "the frozen removal energy, in eV", "methods_and_checks": ["In VASP, on few k-points. The energy to take the kicked atoms far away with every atom frozen, theirs and the slab's, as single points on the r²SCAN structure. The slab and the free atoms are each neutral, and each the lowest that a few starting spins led to. The other methods start from r²SCAN's electronic states, and only rVV10 has long-range dispersion. Nothing relaxes, so it's more than a desorption energy. It can't be measured."], "members": [{"member": "α-cristobalite SiO₂(101) with 2.4 OSiMe₃ and 2.4 OH per nm²: CH₃ from atom 134, with 1 bond to Si", "r²SCAN": 4.26, "r²SCAN+rVV10": 4.36, "PBEsol": 4.58, "RPBE": 3.97, "HSE06": 4.35}, {"member": "α-cristobalite SiO₂(101) with 4.9 OCH₃ per nm²: CH₃ from atom 120, with 1 bond to O", "r²SCAN": 4.51, "r²SCAN+rVV10": 4.63, "PBEsol": 5.14, "RPBE": 4.36, "HSE06": 4.65}, {"member": "α-cristobalite SiO₂(101) with 4.9 Si–CH₃ per nm²: CH₃ from atom 113, with 1 bond to Si", "r²SCAN": 4.49, "r²SCAN+rVV10": 4.6, "PBEsol": 4.81, "RPBE": 4.21, "HSE06": 4.59}], "agreement": {"margin": 0.1, "all methods": {"on_each_member's_sign": {"agree": 3, "disagree": 0}, "on_each_pair's_order": {"agree": 2, "disagree": 0, "too_close_to_tell": 1}}, "r²SCAN+rVV10 against r²SCAN": {"on_each_member's_sign": {"agree": 3, "disagree": 0}, "on_each_pair's_order": {"agree": 2, "disagree": 0, "too_close_to_tell": 1}, "mean_difference": 0.11, "mean_absolute_difference_as_percent_of_the_mean_size": 2.5, "mean_absolute_difference_in_changes_between_members_as_percent_of_their_mean_size": 8.0}, "PBEsol against r²SCAN": {"on_each_member's_sign": {"agree": 3, "disagree": 0}, "on_each_pair's_order": {"agree": 2, "disagree": 0, "too_close_to_tell": 1}, "mean_difference": 0.423, "mean_absolute_difference_as_percent_of_the_mean_size": 9.6, "mean_absolute_difference_in_changes_between_members_as_percent_of_their_mean_size": 124.0}, "RPBE against r²SCAN": {"on_each_member's_sign": {"agree": 3, "disagree": 0}, "on_each_pair's_order": {"agree": 2, "disagree": 0, "too_close_to_tell": 1}, "mean_difference": -0.24, "mean_absolute_difference_as_percent_of_the_mean_size": 5.4, "mean_absolute_difference_in_changes_between_members_as_percent_of_their_mean_size": 56.0}, "HSE06 against r²SCAN": {"on_each_member's_sign": {"agree": 3, "disagree": 0}, "on_each_pair's_order": {"agree": 2, "disagree": 0, "too_close_to_tell": 1}, "mean_difference": 0.11, "mean_absolute_difference_as_percent_of_the_mean_size": 2.5, "mean_absolute_difference_in_changes_between_members_as_percent_of_their_mean_size": 20.0}}}]}